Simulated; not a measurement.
{"formula": "Th(SeO3)2", "space_group": "P2_1/c", "property": "orbital make-up of the electronic states", "method": {"name": "r²SCAN, with Löwdin's projections of the states", "program": "our DFT code", "known_error": "In our tests on 61 crystals, our DFT code and VASP agreed within 0.05 eV on a centre and 1 point on a share nine times in ten, but another choice of orbitals often changes a share by 10 to 60% of itself, and typically moves a centre by 0.1 eV, or by 0.3 for an early metal's d and 0.7 for a metal's p."}, "notes": ["Our DFT code projects the states on free atoms' orbitals, made orthogonal by Löwdin's method, and our own script averages over energy, so counts and shares are approximate.", "A shell's centre is the mean energy of the middle 80% of its filled states, over all its element's atoms, and its marks are the means around their 10% and 90% points. Its count includes its share of the bonds, so a formally empty shell has one too.", "What a shell has below the lowest energy that is counted, as in the 2s bands of N, O and F, is left out, so its count can be short.", "Energies are from the valence-band top, and states are counted down to −12 eV. A shell may have gaps between its marks, so its centre is a mean and needn't be a level. Weight in a distant band can pull a mark far out, and the centre too.", "The shares of the highest filled and the lowest empty state are means over any states that are degenerate with them. Those within 0.3 eV can differ, since a flatter band nearby can outweigh that state.", "In reality the 5f states of Th are much changed by spin–orbit coupling and by correlation, which are left out, so their figures are only a rough guide.", "The rest of the states lies in shells that aren't named, such as most elements' outer s, or in no orbital, as between the atoms. Most metals' empty p shells aren't projected on, so their neighbours' counts and shares take in part of that weight.", "The d shell of Th is wide enough to take in part of the neighbours' states, so its weight in the filled states can be too high.", "The f shell of Th is empty in the free atom, so its count is mixed in from other states, and its weight in the filled states depends much on the projection.", "r²SCAN puts the empty f levels of Th too low, so their share of the lowest empty states can be too high.", "These states are calculated without spin–orbit coupling, which would split Se 4p, Th 5f and Th 6d.", "The remaining notes are on the crystal's structure and ground state.", "The gap in r²SCAN is typically 20 to 30% too narrow, by our tests."], "structure": {"cell": {"a": 7.206, "b": 10.872, "c": 8.734, "beta": 125.11}, "sites": [["Th", "4e", 0.245, 0.0983, 0.4843], ["Se", "4e", 0.1946, 0.7145, 0.9321], ["Se", "4e", 0.2884, 0.0673, 0.0663], ["O", "4e", 0.0122, 0.6022, 0.916], ["O", "4e", 0.06, 0.7425, 0.208], ["O", "4e", 0.1666, 0.0903, 0.1841], ["O", "4e", 0.3827, 0.6056, 0.9545], ["O", "4e", 0.4083, 0.2085, 0.0987], ["O", "4e", 0.4766, 0.0194, 0.7863]], "relaxed_in": "r²SCAN", "starting_structure": "a calculated one from the Materials Project"}, "values": {"filled_shells": {"Th 6d": {"electrons_per_atom": 1.4, "centre_eV": -3.71, "lower_mark_eV": -7.3, "upper_mark_eV": -1.3}, "Th 5f": {"electrons_per_atom": 0.6, "centre_eV": -2.37, "lower_mark_eV": -5.8, "upper_mark_eV": -0.6}, "Se 4p": {"electrons_per_atom": 2.1, "centre_eV": -4.72, "lower_mark_eV": -6.2, "upper_mark_eV": -1.2}, "O 2p": {"electrons_per_atom": 4.8, "centre_eV": -2.55, "lower_mark_eV": -5.8, "upper_mark_eV": -0.7}}, "shares_within_0.3_eV_of_the_valence_band_top_percent": {"O 2p": 71, "Se 4p": 11, "Th 5f": 2, "Th 6d": 2, "the rest": 13}, "shares_within_0.3_eV_of_the_conduction_band_bottom_percent": {"Se 4p": 45, "Th 5f": 18, "O 2p": 15, "Th 6d": 8, "the rest": 14}, "shares_of_the_highest_filled_state_percent": {"O 2p": 73, "Se 4p": 11, "Th 5f": 2, "Th 6d": 1, "the rest": 14}, "shares_of_the_lowest_empty_state_percent": {"Se 4p": 56, "O 2p": 17, "Th 6d": 9, "Th 5f": 4, "the rest": 14}}, "ground_state": {"method": "r²SCAN", "program": "our DFT code", "energy_above_hull_meV_per_atom": 0, "magnetic_order": "none"}, "run_times": {"this_property": ["Our DFT code, r²SCAN single point with density of states (36 atoms, 48 k-points, 320-point k-mesh for the density of states): 1.7 min on 16 vCPUs (AMD EPYC)."]}}